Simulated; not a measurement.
{"formula": "Sr4CoTaO8", "space_group": "Cmmm", "property": "infrared spectrum", "method": {"name": "r²SCAN+U (U = 2.3 eV on Co), from the harmonic vibrations at Γ and the Born charges", "program": "dft", "known_error": "In our tests of r²SCAN on 200 measured infrared and Raman lines of 41 crystals, half of the frequencies were within 1.6% and nine in ten within 7%, soft ones worst, but no intensity was compared with a measurement."}, "notes": ["By symmetry, the optical modes are 6Ag + 5B1g + 2B2g + 5B3g, seen in Raman spectra alone; 7B1u + 6B2u + 7B3u, seen in infrared spectra alone; and Au, seen in neither.", "Only a few kinds of bond are examined in naming a mode's motion, so it may also stretch others.", "The lines are at their harmonic, transverse frequencies. Stability away from Γ wasn't calculated. Intensities are areas, averaged over directions and for a mole of the formula as it's written. A relative one has the largest as 100, and is null where symmetry forbids the line. Brackets give the direction of the field that is absorbed. Only the main shares of the kinetic energy are given.", "The values leave out spin–orbit coupling.", "The remaining notes are on the crystal's structure and ground state.", "In a compound of low-spin Fe, Co or Ni without moments, the gap in r²SCAN+U can be too wide as well as too narrow."], "caution": "Some of these results are doubtful; see the notes after them.", "values": {"infrared_active_lines": 20, "strongest_line_cm-1": 409, "its_intensity_km_per_mol": 2548, "total_intensity_km_per_mol": 12548, "highest_polar_longitudinal_frequency_cm-1": 761, "lines": [{"frequency_cm-1": 104, "symmetry": "B3u (∥ a)", "relative_intensity": 0, "raman_active": false, "kinetic_energy": "Sr 82%, Ta 17%"}, {"frequency_cm-1": 105, "symmetry": "B3g", "relative_intensity": null, "raman_active": true, "kinetic_energy": "Sr 89%"}, {"frequency_cm-1": 111, "symmetry": "B1g", "relative_intensity": null, "raman_active": true, "kinetic_energy": "Sr 93%"}, {"frequency_cm-1": 123, "symmetry": "B1u (∥ c)", "relative_intensity": 2, "raman_active": false, "kinetic_energy": "Sr 73%, Ta 22%"}, {"frequency_cm-1": 137, "symmetry": "B3g", "relative_intensity": null, "raman_active": true, "kinetic_energy": "Sr 73%, O 27%"}, {"frequency_cm-1": 138, "symmetry": "B1g", "relative_intensity": null, "raman_active": true, "kinetic_energy": "Sr 77%, O 23%"}, {"frequency_cm-1": 141, "symmetry": "B2g", "relative_intensity": null, "raman_active": true, "kinetic_energy": "O 100%"}, {"frequency_cm-1": 143, "symmetry": "B2u (∥ b)", "relative_intensity": 0, "raman_active": false, "kinetic_energy": "Sr 90%"}, {"frequency_cm-1": 159, "symmetry": "B3g", "relative_intensity": null, "raman_active": true, "kinetic_energy": "O 63%, Sr 37%"}, {"frequency_cm-1": 160, "symmetry": "B3u (∥ a)", "relative_intensity": 23, "raman_active": false, "kinetic_energy": "Sr 61%, O 21%"}, {"frequency_cm-1": 164, "symmetry": "B1u (∥ c)", "relative_intensity": 19, "raman_active": false, "kinetic_energy": "Sr 69%, O 18%"}, {"frequency_cm-1": 168, "symmetry": "Ag", "relative_intensity": null, "raman_active": true, "kinetic_energy": "Sr 100%"}, {"frequency_cm-1": 187, "symmetry": "B2u (∥ b)", "relative_intensity": 8, "raman_active": false, "kinetic_energy": "Sr 53%, Ta 34%"}, {"frequency_cm-1": 208, "symmetry": "Ag", "relative_intensity": null, "raman_active": true, "kinetic_energy": "Sr 100%"}, {"frequency_cm-1": 217, "symmetry": "B1g", "relative_intensity": null, "raman_active": true, "kinetic_energy": "O 70%, Sr 30%"}, {"frequency_cm-1": 230, "symmetry": "B2u (∥ b)", "relative_intensity": 20, "raman_active": false, "kinetic_energy": "Co 44%, Ta 26%, O 23%"}, {"frequency_cm-1": 231, "symmetry": "B3u (∥ a)", "relative_intensity": 6, "raman_active": false, "kinetic_energy": "O 68%, Co 15%"}, {"frequency_cm-1": 249, "symmetry": "B1u (∥ c)", "relative_intensity": 26, "raman_active": false, "kinetic_energy": "O 60%, Ta 30%"}, {"frequency_cm-1": 260, "symmetry": "B3u (∥ a)", "relative_intensity": 21, "raman_active": false, "kinetic_energy": "O 82%"}, {"frequency_cm-1": 273, "symmetry": "B1g", "relative_intensity": null, "raman_active": true, "kinetic_energy": "O 100%"}, {"frequency_cm-1": 273, "symmetry": "B1u (∥ c)", "relative_intensity": 3, "raman_active": false, "kinetic_energy": "O 84%"}, {"frequency_cm-1": 275, "symmetry": "B3g", "relative_intensity": null, "raman_active": true, "kinetic_energy": "O 100%"}, {"frequency_cm-1": 343, "symmetry": "B3u (∥ a)", "relative_intensity": 22, "raman_active": false, "kinetic_energy": "O 77%, Ta 17%"}, {"frequency_cm-1": 346, "symmetry": "Au", "relative_intensity": null, "raman_active": false, "kinetic_energy": "O 100%"}, {"frequency_cm-1": 357, "symmetry": "B1u (∥ c)", "relative_intensity": 24, "raman_active": false, "kinetic_energy": "O 83%"}, {"frequency_cm-1": 409, "symmetry": "B2u (∥ b)", "relative_intensity": 100, "raman_active": false, "kinetic_energy": "O 57%, Co 39%", "motion": "stretches Co–O"}, {"frequency_cm-1": 409, "symmetry": "B3g", "relative_intensity": null, "raman_active": true, "kinetic_energy": "O 100%"}, {"frequency_cm-1": 415, "symmetry": "B1g", "relative_intensity": null, "raman_active": true, "kinetic_energy": "O 100%"}, {"frequency_cm-1": 421, "symmetry": "B3u (∥ a)", "relative_intensity": 18, "raman_active": false, "kinetic_energy": "Co 59%, O 39%"}, {"frequency_cm-1": 423, "symmetry": "B1u (∥ c)", "relative_intensity": 15, "raman_active": false, "kinetic_energy": "Co 58%, O 40%"}, {"frequency_cm-1": 437, "symmetry": "B2u (∥ b)", "relative_intensity": 0, "raman_active": false, "kinetic_energy": "O 96%"}, {"frequency_cm-1": 463, "symmetry": "Ag", "relative_intensity": null, "raman_active": true, "kinetic_energy": "O 100%"}, {"frequency_cm-1": 489, "symmetry": "Ag", "relative_intensity": null, "raman_active": true, "kinetic_energy": "O 100%"}, {"frequency_cm-1": 510, "symmetry": "B2u (∥ b)", "relative_intensity": 20, "raman_active": false, "kinetic_energy": "O 96%", "motion": "stretches Ta–O"}, {"frequency_cm-1": 601, "symmetry": "Ag", "relative_intensity": null, "raman_active": true, "kinetic_energy": "O 100%", "motion": "stretches Ta–O"}, {"frequency_cm-1": 633, "symmetry": "B1u (∥ c)", "relative_intensity": 82, "raman_active": false, "kinetic_energy": "O 94%", "motion": "stretches Co–O and Ta–O"}, {"frequency_cm-1": 635, "symmetry": "B3u (∥ a)", "relative_intensity": 82, "raman_active": false, "kinetic_energy": "O 94%", "motion": "stretches Ta–O and Co–O"}, {"frequency_cm-1": 729, "symmetry": "B2g", "relative_intensity": null, "raman_active": true, "kinetic_energy": "O 100%", "motion": "stretches Ta–O and Co–O"}, {"frequency_cm-1": 867, "symmetry": "Ag", "relative_intensity": null, "raman_active": true, "kinetic_energy": "O 100%", "motion": "stretches Ta–O and Co–O"}]}, "structure": {"cell": {"a": 5.462, "b": 12.661, "c": 5.445}, "sites": [["Sr", "4i", 0, 0.3514, 0], ["Sr", "4j", 0, 0.1443, 0.5], ["Co", "2a", 0, 0, 0], ["Ta", "2c", 0.5, 0, 0.5], ["O", "4i", 0, 0.1575, 0], ["O", "4j", 0, 0.3403, 0.5], ["O", "8o", 0.2468, 0, 0.247]], "relaxed_in": "r²SCAN+U (U = 2.3 eV on Co)", "starting_structure": "a calculated one, made by putting other elements into a structure from the Materials Project or the Crystallography Open Database and relaxing it with the learned potential PET-OMat"}, "ground_state": {"method": "r²SCAN+U", "program": "dft", "energy_above_hull_meV_per_atom": 0, "magnetic_order": "none"}, "notes_on_the_results": {"notes": ["The second strongest line, at 635 cm⁻¹, is 82% as strong as the strongest, so a small error could make them change places.", "The Born charges, as means over directions and each element's atoms, are 2.49 for Sr, 2.67 for Co, 6.83 for Ta and −2.43 for O. A line's dipole needn't follow from the mean Born charges, since their principal values run from −4.56 to −1.31 for O."]}, "run_times": {"this_property": ["r²SCAN+U DFPT Γ-point phonons, permittivity and Born charges with their ground state (14 atoms, 96 k-points, further k-points of its own for the field's response): 45 s on 16 vCPUs (AMD EPYC)."]}}